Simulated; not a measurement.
{"formula": "CaHfS3", "space_group": "Pnma", "property": "point defect", "of": {"defect": "Ca vacancy"}, "method": {"name": "r²SCAN supercell at one k-point, searched from several starting structures in PBEsol, corrected for its size, and set against HSE06's band edges", "program": "VASP 6.6.1, with our DFT code for the band edges and the permittivity, and pydefect 0.10.1 for the correction", "known_error": "This sort of defect wasn't checked systematically, but donors' levels deeper than 0.1 eV were 0.4 eV from measured ones on average, and anion vacancies' 0.6 eV; formation energies were 0.5 eV off for Schottky and Frenkel pairs, nearly all in halides, and a like calculation of neutral oxygen vacancies was 0.8 eV off."}, "notes": ["Charges from +4 to −2 were calculated, in a supercell of 60 atoms whose images lie 9.6 Å apart. There, at one mean-value k-point, away from Γ, VASP relaxed 56 defect structures with PBEsol, and then, with r²SCAN, the best at each charge that the defect held. A relaxation stops, often at its first step in the second functional, once it is predicted to gain under 4 meV more in the first or 8 meV in the second, and that gain is counted. One that runs out of steps may have up to 50 meV left. The size correction (after Kumagai and Oba) uses a static permittivity of 32 to 34 by axis.", "At a charge of 0 or above, the vacancy's holes can bond the anions around it in many ways. So further starting structures brought those anions together, or moved one towards the empty site. The most promising new structures, if any, were also relaxed in r²SCAN, and count where it finds them clearly lower. A still lower one isn't ruled out.", "The remaining notes are on the crystal's structure and ground state.", "The gap in r²SCAN is typically 20 to 30% too narrow, by our tests."], "caution": "Some of these results are doubtful; see the notes after them.", "values": {"host_band_gap_eV": 2.34, "stable_charges": [4, 2, -2], "further_charges_may_be_stable": true, "transition_levels": [{"charges": "+4/+2", "above_valence_band_eV": 0.08, "below_conduction_band_eV": 2.26}, {"charges": "+2/-2", "above_valence_band_eV": 0.68, "below_conduction_band_eV": 1.66}], "formation_energy_with_fermi_level_at_valence_band_top_eV": {"+4": 0.53, "+2": 0.69, "0": 2.23, "-2": 3.4}, "formation_energy_with_fermi_level_in_mid_gap_eV": 1.06, "growth_for_these_energies": {"favours_the_defect": "most", "chemical_potentials_from_elements_at_0_K_eV": {"Ca": -4.87}, "in_equilibrium_with": ["the phases into which the crystal would decompose, in its place", "solid HfS₂ from the Materials Project", "solid Ca₆HfS₈ (structure by analogy)", "solid HfS₃ from the Materials Project"]}, "opposite_growth": {"chemical_potentials_from_elements_at_0_K_eV": {"Ca": -3.09}, "in_equilibrium_with": ["the phases into which the crystal would decompose, in its place", "solid HfS₂ from the Materials Project", "solid CaHf₄S₈ (structure by analogy)"], "adds_to_formation_energy_eV": 1.78}}, "structure": {"cell": {"a": 6.999, "b": 9.562, "c": 6.533}, "sites": [["Ca", "4c", 0.0908, 0.25, 0.4681], ["Hf", "4a", 0, 0, 0], ["S", "4c", 0.4672, 0.25, 0.622], ["S", "8d", 0.1911, 0.5616, 0.6841]], "relaxed_in": "r²SCAN", "starting_structure": "a calculated one from the Materials Project"}, "ground_state": {"method": "r²SCAN", "program": "our DFT code", "energy_above_hull_meV_per_atom": 30, "magnetic_order": "none"}, "notes_on_the_results": {"notes": ["Aligned by the mean electrostatic potential, HSE06's valence-band top lies 0.33 eV below r²SCAN's, and its conduction-band bottom 0.17 eV above r²SCAN's, whose gap is 1.85 eV with the supercell's settings. These values leave out spin–orbit coupling, which narrows the ground state's gap by 0.06 eV. Unless it is said below, a deep level stays put while those edges move, so its depth changes by that edge's shift.", "The level (+4/+2) is where those two charges cross, but the charge +3 may be stable between them, since its electron might trap itself in so polar a crystal, and no distortion that would trap it was calculated. The charge of +2 may not be stable at all, since the state at a charge of +3 may lie lower. The level (+2/−2) is where those two charges cross, but the charge +1 may be stable between them, since its electron might trap itself in so polar a crystal, and no distortion that would trap it was calculated. Whatever that state's energy, the charges +2 and 0 cross 0.77 eV above the valence-band top and 1.57 eV below the conduction-band bottom. The charge of −2 may not be stable at all, since the state at a charge of +1 may lie lower.", "At a charge of −2, its 8 nearest S (at first 2.81 to 3.37 Å away) move by up to 0.2 Å outwards and 0.1 Å inwards. At a charge of +2, one S atom nearby moves 2.8 Å, into the empty site, and then has 2 S at 2.07 Å. At a charge of +4, one S atom nearby moves 2.0 Å, and then has 2 S at 2.11 Å, and 5 atoms have between them formed 3 S–S bonds of 2.11 Å.", "At a charge of 0 it or the atoms near it can rearrange, but the best such structure that was found misses being stable by 0.18 eV where it comes nearest: its 8 nearest S (at first 2.81 to 3.37 Å away) move by up to 0.2 Å outwards and 0.4 Å inwards, and two S have formed a bond of 2.13 Å.", "These energies put the crystal 30 meV per atom above its competing phases of other formulas, which is within the functional's error, so it is taken as level with them, which narrows the chemical potentials' range or fixes them.", "The following capture's numbers are only for information, and aren't settled, since one of its two states is never stable. At a charge of −1 the defect can capture an electron from the conduction-band bottom, which frees 2.05 eV. The atoms then move, by 3.5 amu^½ Å in mass-weighted distance, and give 0.54 eV to phonons, so the emission peaks at 1.51 eV. Of that relaxation, 0.16 eV is the correction for the cell's size, mostly for the ions' polarisation beyond it. The motion and its forces are only those within the cell. By the forces that set off that motion, the phonons' mean energy is 24 meV, and so the Huang–Rhys factor is 22. That makes the band 0.27 eV wide at half its height in the cold, and 0.41 eV at 300 K. The two states' parabolas cross 1.1 eV up, which is the classical barrier to capture without light. Any error in HSE06's gap passes into these energies. This capture is at the level (−1/−2), 0.29 eV above the valence-band top and 2.05 eV below the conduction-band bottom. That isn't among the levels above, since the state at a charge of −1 misses being stable by 0.39 eV where it comes nearest. In that state the hole traps itself. 60% of its orbital is on one S. The S's 2 bonds to Hf, of 2.47 Å, lengthen by 0.15 Å, and its bond to Ca, of 2.82 Å, lengthens by 0.06 Å.", "These further numbers aren't settled. States at a charge of +3 and +1 aren't counted, since this method can't put a further, loosely held hole on the same footing as the trapped first one. If they are counted, then by r²SCAN's own states, at +4, +3, +2, +1, 0, −1 and −2, without the trapped one, the metastable (+4/+3) lies 0.55 eV above the valence-band top, (+2/−2) lies 0.68 eV above the valence-band top and the metastable (+2/+1) lies 0.90 eV below the conduction-band bottom. A carrier in a wide orbital is counted from its band edge there, and moves with it from r²SCAN to HSE06. The energy of so spread a hole depends on the cell. At its one k-point, the perfect crystal's highest filled level lies 0.34 eV below the valence-band top.", "With the Fermi level at the valence-band top, Hf on Ca's site and a distant vacancy of Hf together cost 0.7 eV less, so there this vacancy may turn into such a pair.", "With the Fermi level at the valence-band top, the formation energy is 3.11 eV at a charge of −1. By these runs that charge is never stable.", "With the Fermi level less than 0.64 eV below the conduction-band bottom its energy is below zero, so it would form until it had pushed the Fermi level back.", "The level (+4/+2) lies inside r²SCAN's own valence band, and would leave the gap if it moved with that edge to HSE06's. The level (+4/+2) lies so near the valence-band top that the charge +4 may not be stable. Only the nearest neighbours are listed, so longer bonds may be left out."]}, "run_times": {"this_property": ["Our DFT code, r²SCAN single point (20 atoms, 24 k-points): 15 s on 4 vCPUs (AMD EPYC).", "Our DFT code, HSE06 single point with band energies (20 atoms, 24 k-points, bands at 4 k-points): 3.3 min on 16 vCPUs (AMD EPYC).", "Our DFT code, r²SCAN single point with band energies (20 atoms, 54 k-points, bands at 4 k-points): 21 s on 4 vCPUs (AMD EPYC).", "Our DFT code, r²SCAN DFPT Γ-point phonons, permittivity and Born charges with their ground state (20 atoms, 36 k-points, further k-points of its own for the field's response): 2.5 min on 16 vCPUs (AMD EPYC).", "pydefect, finite-size charge corrections, 55 runs: 2 to 7 s each on 4 vCPUs (AMD EPYC), summing to 2.8 min.", "Its runs, timed or not, include those on the perfect crystal, and any on an element, but not those behind its hull of competing phases."]}}